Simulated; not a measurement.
{"formula": "W6Ni6C", "space_group": "Fd-3m", "property": "electric field gradients and quadrupole couplings", "method": {"name": "r²SCAN", "program": "our DFT code", "known_error": "In our tests on 74 crystals, 83 quadrupole couplings of various elements lay typically 10% from the measured ones, and within 25% four times in five, though small ones can be far off."}, "notes": ["The gradients are for atoms at rest. Vzz is the tensor's principal value of largest size. A coupling is the size of eQVzz/h, for the isotope's tabulated quadrupole moment Q (Stone, IAEA, INDC(NDS)-0833, 2021). A site's number counts its element's sites in the structure's order.", "Spin–orbit coupling is left out, which can move the gradients at and beside W. In our tests it moved some heavy elements' by next to nothing, and Bi's in Bi₂Se₃ by over half.", "We haven't compared a gradient at W with measurement, so the known error doesn't cover it."], "caution": "Some of these results are doubtful; see the notes after them.", "structure": {"origin_choice": 2, "cell": {"a": 10.839}, "sites": [["W", "48f", 0.4246, 0.125, 0.125], ["Ni", "16c", 0, 0, 0], ["Ni", "32e", 0.2085, 0.2085, 0.2085], ["C", "8b", 0.375, 0.375, 0.375]], "relaxed_in": "r²SCAN", "starting_structure": "a calculated one from the Materials Project"}, "values": {"sites": {"W": {"Vzz_1e21_V_per_m2": 7.84, "asymmetry": 0.88}, "Ni1": {"Vzz_1e21_V_per_m2": 0.3, "asymmetry": 0.0, "Vzz_axis": "along ⟨111⟩", "isotope": "61Ni", "quadrupole_coupling_size_MHz": 1.19, "highest_NQR_line_MHz": 0.596}, "Ni2": {"Vzz_1e21_V_per_m2": 0.73, "asymmetry": 0.0, "Vzz_axis": "along ⟨111⟩", "isotope": "61Ni", "quadrupole_coupling_size_MHz": 2.86, "highest_NQR_line_MHz": 1.43}, "C": {"Vzz_1e21_V_per_m2": 0.0}}}, "ground_state": {"method": "r²SCAN", "program": "our DFT code", "energy_above_hull_meV_per_atom": 3, "magnetic_order": "none"}, "notes_on_the_results": {"notes": ["At Ni1, a coarser mesh of k-points changes the gradient by 7%.", "By Löwdin's projections, Ni1's d orbitals hold 8.77 electrons, and dxy + dx²−y² − (dxz + dyz)/2 − dz² is −0.01, with z along the axis of Vzz; Ni2's d orbitals hold 8.76 electrons, and dxy + dx²−y² − (dxz + dyz)/2 − dz² is −0.04, with z along the axis of Vzz. These counts move charge from anions to cations, so they compare only between sites with like neighbours, and to about 0.03 electron. A positive imbalance makes Vzz more positive, but uneven p orbitals, which aren't counted, often outweigh it.", "The gradient at Ni1 and Ni2 is less sure than the known error says. In our repeats of gradients over 0.3 × 10²¹ V/m² that passed our other checks, our DFT code's and VASP's sizes differed by over a quarter at 17 of 48 sites of Ni and 12 of 44 of Ir, against 4% of all others.", "At W, a coarser mesh of k-points may change the gradient by up to a quarter, or by 0.04 × 10²¹ V/m² where it is small.", "Where the asymmetry is near 1, Vzz's sign and axis say little."]}, "run_times": {"this_property": ["Our DFT code, r²SCAN single point with electric field gradients (26 atoms, 7×7×7 k-mesh): 19 s on 16 vCPUs (AMD EPYC).", "Our DFT code, r²SCAN single point with electric field gradients (26 atoms, 6×6×6 k-mesh): 32 s on 4 vCPUs (AMD EPYC).", "Our DFT code, r²SCAN single point (26 atoms, 7×7×7 k-mesh): 21 s on 16 vCPUs (AMD EPYC).", "Together these used 13 vCPU-minutes."]}}